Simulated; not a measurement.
{"formula": "LaNi4Au", "space_group": "F-43m", "property": "relaxed structure and formation energy", "method": {"name": "r²SCAN", "program": "dft", "known_error": "On magnetic metals in our tests, it missed measured formation enthalpies by 0.08 eV per atom and volumes by 2% on average. Its competing phases and elements may have used any of our builds. Put on one zero, their energies agreed within 0.13 meV per atom in nine of ten, but about one magnetic run in fifty ended in another state."}, "notes": ["A learned potential took the relaxation's first steps, and DFT finished it. No distortion of lower symmetry was looked for, except any that an order of spins or orbitals brings, so the crystal may be unstable against one.", "The values with spin–orbit coupling rest on a further run, with no atom moved and the spins started along c. All the others leave it out.", "The hull is built from a list of measured and predicted phases of these elements, in the same method. Most of those were relaxed by a learned potential and then loosely by DFT, which in a few left the potential's cell as it was.", "In our tests the cohesive energies of 22 transition metals missed by 0.4 eV per atom on average, and a compound carries its elements' errors in proportion.", "The states at the Fermi level are averaged over about 0.1 eV.", "The formation energy is relative to double hcp La, ferromagnetic fcc Ni and fcc Au."], "caution": "Some of these results are doubtful; see the notes after them.", "structure": {"cell": {"a": 7.088}, "sites": [["La", "4a", 0, 0, 0], ["Ni", "16e", 0.6236, 0.6236, 0.6236], ["Au", "4c", 0.25, 0.25, 0.25]], "relaxed_in": "r²SCAN", "before_relaxation": {"source": "a calculated one from the Alexandria database", "space_group": "F-43m", "cell": {"a": 7.142}, "sites": [["La", "4a", 0, 0, 0], ["Ni", "16e", 0.6241, 0.6241, 0.6241], ["Au", "4c", 0.25, 0.25, 0.25]]}}, "values": {"formation_energy_eV_per_atom": -0.224, "energy_above_hull_meV_per_atom": 114, "cohesive_energy_eV_per_atom": 4.55, "band_gap_eV": 0.0, "states_at_fermi_level_per_eV_per_atom": 0.78, "unenhanced_sommerfeld_coefficient_mJ_per_K2_per_mol_of_atoms": 1.84, "density_g_per_cm3": 10.64, "volume_Å3_per_atom": 14.84, "magnetic_order": "ferromagnetic", "kind_of_order_is_decided_in_this_method": true, "net_moment_μB_per_formula_unit": 1.49, "formation_energy_with_spin_orbit_eV_per_atom": -0.228, "band_gap_with_spin_orbit_eV": 0.0, "states_at_fermi_level_with_spin_orbit_per_eV_per_atom": 0.81, "dimensions_of_bonding": 3, "is_polar": false, "nearest_neighbours_Å": {"Ni–Ni": 2.48, "La–Ni": 2.94, "Ni–Au": 2.94}, "neighbours": {"La": "12 Ni at 2.94 Å and 4 Au at 3.07 Å", "Ni": "6 Ni (3 at 2.48 and 3 at 2.53 Å), 3 Au at 2.94 Å and 3 La at 2.94 Å [icosahedron]", "Au": "12 Ni at 2.94 Å and 4 La at 3.07 Å"}, "lowest_mixture_of_other_formulas": [{"formula": "LaNi5", "space_group": "P6/mmm", "share_of_atoms": 0.5, "formation_energy_eV_per_atom": -0.235, "structure_is_from": "the Materials Project"}, {"formula": "LaAu2", "space_group": "Imma", "share_of_atoms": 0.25, "formation_energy_eV_per_atom": -0.883, "structure_is_from": "the Materials Project"}, {"formula": "Ni", "share_of_atoms": 0.25}], "energy_above_that_mixture_meV_per_atom": 114}, "notes_on_the_results": {"notes": ["Another structure of this formula, one built by analogy with a form of LaNi₄Cu, in space group P-6m2, lies 37 meV per atom below the crystal. That structure has a formation energy of −0.261 eV per atom and 15.5 Å³ per atom, and is listed with 6 atoms in its primitive cell. On its own mesh of k-points, that structure's gap is zero in r²SCAN.", "The relaxed crystal is itself among the listed phases, one built by analogy.", "DFT often gives a metal weak moments that the real one lacks, so this one's may not be real."]}, "run_times": {"relaxation_and_ground_state": ["The learned potential PET-OMat, first guess at the structure, which DFT may not use (6 atoms): 9 s on 4 vCPUs (AMD EPYC).", "r²SCAN single point, 11 runs: from 7 s (6 atoms, 7×7×7 k-mesh, light settings) to 1.8 min (12 atoms, 216 k-points, spin-polarised, light settings) on 4 vCPUs (Intel Xeon), summing to 5.4 min.", "r²SCAN single point (12 atoms, 512 k-points, spin-polarised): 9 s on 16 vCPUs (AMD EPYC).", "r²SCAN relaxation (6 atoms, 432 k-points, spin-polarised, 4 steps): 20 s on 4 vCPUs (Intel Xeon).", "r²SCAN relaxation (12 atoms, 512 k-points, spin-polarised, 6 steps): 54 s on 16 vCPUs (Intel Xeon).", "r²SCAN single point (12 atoms, 216 k-points, spin-polarised, light settings): 3.1 min on 4 vCPUs (Intel Xeon).", "r²SCAN single point with band energies (6 atoms, 1,024 k-points, bands at 96 k-points, spin-polarised): 37 s on 4 vCPUs (Intel Xeon).", "r²SCAN single point with density of states (6 atoms, 6×6×6 k-mesh, 12×12×12 k-mesh for the density of states, spin-polarised): 22 s on 4 vCPUs (Intel Xeon).", "r²SCAN+SOC single point with density of states (6 atoms, 6×6×6 k-mesh, 12×12×12 k-mesh for the density of states): 27 s on 16 vCPUs (Intel Xeon).", "Together these used 64 vCPU-minutes."]}}